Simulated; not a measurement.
{"formula": "TiSn2O6", "space_group": "P4_2/mnm", "property": "Seebeck coefficient against doping and temperature", "of": {"carriers": "holes"}, "method": {"name": "Boltzmann equation at a constant relaxation time, on HSE06's bands with spin–orbit coupling, as our own script fitted them to its levels and r²SCAN's", "program": "The DFT code and BoltzTraP2 26.3.1", "known_error": "In our only tests with gaps over 1 eV in r²SCAN, on three oxides and TiCoSb, whose gaps reach 2.2 eV, it fell short of all 14 measured coefficients, typically by a third. Our checks add no k-points between the lines that a note describes, so a value can occasionally be off by several times what they show, above all where many bands cross near an edge, as in a supercell."}, "notes": ["Each mass is that of one parabolic band with as many holes and the same conductivity or Seebeck coefficient.", "The values without an axis are for grains of all orientations side by side.", "While one sign of carrier conducts, the coefficient depends on how the relaxation time changes with energy, and not on its length. The second set of values has scattering in proportion to the density of states, which in doped crystals missed measurements by more, nearly always falling short, and sometimes had the wrong sign.", "The highest power factor is sought among the dopings of 10¹⁷ to 10²¹ per cm³ that give the coefficient the carriers' own sign, and leave the Fermi level within 0.5 eV of the gap.", "Doping only moves the Fermi level in the static crystal's bands, which is crude at 10²¹ per cm³. Phonon drag and polarons are left out, and whether the crystal can be so doped or so heated isn't calculated.", "The remaining notes are on the crystal's structure and ground state.", "The gap in r²SCAN is typically 20 to 30% too narrow, by our tests."], "structure": {"cell": {"a": 4.704, "c": 9.383}, "sites": [["Ti", "2a", 0, 0, 0], ["Sn", "4e", 0, 0, 0.3338], ["O", "4f", 0.2971, 0.2971, 0], ["O", "8j", 0.3089, 0.3089, 0.3395]], "relaxed_in": "r²SCAN", "starting_structure": "a calculated one from the Open Quantum Materials Database"}, "values": {"net_doping_per_cm3": [1e+18, 1e+19, 1e+20, 1e+21], "seebeck_coefficient_microvolt_per_K": {"300 K": [548, 351, 166, 44], "600 K": [639, 441, 248, 90], "900 K": [696, 498, 302, 131]}, "seebeck_coefficient_with_scattering_by_density_of_states_microvolt_per_K": {"300 K": [500, 304, 124, 14], "600 K": [584, 386, 194, 37], "900 K": [633, 435, 240, 64]}, "seebeck_coefficient_by_axis_microvolt_per_K": {"a": {"300 K": [548, 351, 166, 48], "600 K": [640, 442, 249, 91], "900 K": [696, 498, 303, 130]}, "c": {"300 K": [547, 350, 165, null], "600 K": [636, 438, 244, 85], "900 K": [693, 495, 300, 133]}}, "conductivity_over_relaxation_time_1e18_per_ohm_m_s": {"300 K": [0.018, 0.18, 1.7, 14], "600 K": [0.016, 0.16, 1.6, 13], "900 K": [0.014, 0.14, 1.4, 12]}, "conductivity_over_relaxation_time_by_axis_1e18_per_ohm_m_s": {"a": {"300 K": [0.019, 0.19, 1.9, 16], "600 K": [0.018, 0.18, 1.7, 14], "900 K": [0.016, 0.16, 1.5, 13]}, "c": {"300 K": [0.015, 0.15, 1.5, 11], "600 K": [0.013, 0.13, 1.3, 10], "900 K": [0.012, 0.12, 1.1, 9.4]}}, "fermi_level_below_the_valence_band_top_eV": {"300 K": [-0.1, -0.04, 0.04, 0.21], "600 K": [-0.26, -0.14, -0.01, 0.19], "900 K": [-0.44, -0.26, -0.08, 0.16]}, "conductivity_mass_in_electron_masses": {"300 K": [1.6, 1.6, 1.6, 2.0], "600 K": [1.7, 1.7, 1.8, 2.2], "900 K": [2.0, 2.0, 2.0, 2.4]}, "seebeck_mass_in_electron_masses": {"300 K": [1.5, 1.5, 1.5, 1.5], "600 K": [1.5, 1.5, 1.5, 1.6], "900 K": [1.6, 1.6, 1.6, 1.7]}, "highest_power_factor_over_relaxation_time_1e10_W_per_m_K2_s": {"300 K": 4.9, "600 K": 12, "900 K": 20}, "doping_at_that_power_factor_per_cm3": {"300 K": 2e+20, "600 K": 4e+20, "900 K": 7e+20}, "seebeck_coefficient_at_that_power_factor_microvolt_per_K": {"300 K": 137, "600 K": 150, "900 K": 150}, "gap_of_these_bands_eV": 3.54}, "ground_state": {"method": "r²SCAN", "program": "dft", "energy_above_hull_meV_per_atom": 33, "magnetic_order": "none"}, "notes_on_the_results": {"notes": ["The bands are r²SCAN's, corrected by a fit to HSE06's own levels at 36 k-points. Near the edges the fit misses a point that is left out of it by about 5 meV, on average.", "The bands have a gap of 3.54 eV, against a gap of 2.23 eV in r²SCAN with spin–orbit coupling.", "Within 0.3 eV of their top, the valence bands have maxima at Γ (one valley).", "The sums count the calculated bands' states within 1.2 eV of the band edges, with BoltzTraP2's limit on the Fermi function's argument (fd._FD_XMAX) set to 60. For the second set, our script finds the mean squared velocity at each energy in bins of 0.005 meV, on up to eight randomly shifted k-meshes.", "BoltzTraP2 interpolated the bands from 239 k-points that symmetry leaves distinct, and misses further points near the edges by about 1 meV. The crystal's lattice planes lie up to 9.4 Å apart, so each k-point near a band edge was put on a line of 12 across the zone, at right angles to those planes. As a check, the sums were repeated with lines of half as many, and with a Fourier series that is smoother from one line to the next, each time with other random shifts. That changes the given tables of Seebeck coefficients and conductivities by 5% or less, with a coefficient's size taken as at least 86 μV/K and at most 500. Any that it changes by over 5%, or doesn't give, is null, as is an axis's coefficient wherever its conductivity is. So is any mass or power factor that rests on one, or itself changes by over 10%, or whose best doping isn't settled."]}, "run_times": {"this_property": ["r²SCAN+SOC single point with band energies, 4 runs (18 atoms, 75 k-points): from 11 s (bands at 6 k-points) to 24 s (bands at 51 k-points) on 16 vCPUs (AMD EPYC), summing to 67 s.", "Gaussian-process model of a hybrid's correction to the bands, 3 runs: 1 to 2 s each on 4 vCPUs (AMD EPYC), summing to 5 s.", "HSE06+SOC single point with band energies, 2 runs (18 atoms, 18 k-points, light settings): 71 s (bands at 12 k-points) and 1.8 min (bands at 18 k-points) on 16 vCPUs (AMD EPYC).", "r²SCAN+SOC single point with band energies, 2 runs (18 atoms, 75 k-points): 22 s (bands at 83 k-points) and 66 s (bands at 82 k-points) on 16 vCPUs (Intel Xeon).", "BoltzTraP2, band interpolation and Boltzmann transport, 3 runs (18 atoms, 16 bands): from 17 s (239 irreducible k-points) to 21 s (165 irreducible k-points) on 4 vCPUs (AMD EPYC), summing to 57 s.", "BoltzTraP2, band interpolation and search for valleys (18 atoms, 16 bands, 80 irreducible k-points): 2 s on 4 vCPUs (AMD EPYC).", "Together these used 93 vCPU-minutes."]}}